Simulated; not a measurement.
{"formula": "YCuSc4S8", "space_group": "R3m", "property": "piezoelectric response", "method": {"name": "r²SCAN, from the Berry phases and stresses of strained cells, the Born charges and the vibrations at Γ, at 0 K", "program": "dft", "known_error": "In our tests of r²SCAN on three crystals like wurtzite, d₃₃ was 2 to 20% from the measured one, and a soft crystal's coefficients, or those whose electrons' and atoms' parts largely cancel, can be much further off."}, "notes": ["The coefficients are the independent ones of one domain, in Voigt's notation, with x along a and y in the plane of a and b. e is for a held strain, and d for a free crystal. Both change sign in the inverted crystal.", "The remaining notes are on the crystal's structure and ground state.", "r²SCAN puts Cu's and Ag's filled d levels too high, so such a compound's gap is typically 0.6 to 1.1 eV too narrow, and can close."], "structure": {"cell": {"a": 7.514, "c": 18.764}, "sites": [["Y", "3a", 0, 0, 0], ["Cu", "3a", 0, 0, 0.3724], ["Sc", "3a", 0, 0, 0.6245], ["Sc", "9b", 0.1744, 0.8256, 0.8285], ["S", "3a", 0, 0, 0.243], ["S", "3a", 0, 0, 0.7562], ["S", "9b", 0.1652, 0.8348, 0.0855], ["S", "9b", 0.1726, 0.8274, 0.5735]], "relaxed_in": "r²SCAN", "starting_structure": "a calculated one from the Alexandria database"}, "values": {"largest_longitudinal_e_C_per_m2": 0.1, "largest_longitudinal_d_pC_per_N": 1.8, "largest_shear_d_pC_per_N": 4.1, "size_of_hydrostatic_d_pC_per_N": 0.0, "largest_longitudinal_g_mV_m_per_N": 13.7, "largest_thickness_coupling_k2_percent": 0.1, "largest_shear_thickness_coupling_k2_percent": 0.3, "largest_clamped_film_e31f_C_per_m2": 0.13, "largest_harvesting_figure_GPa": 0.13, "e_C_per_m2": {"e15": -0.1, "e22": 0.04, "e31": 0.0, "e33": 0.0}, "d_pC_per_N": {"d15": -4.0, "d22": 0.4, "d31": 0.0, "d33": 0.0}, "elastic_constants_GPa": {"C11": 114, "C12": 54.9, "C13": 53.1, "C33": 127, "C44": 23.9, "C14": 5.5}}, "ground_state": {"method": "r²SCAN", "program": "dft", "energy_above_hull_meV_per_atom": 65, "magnetic_order": "none"}, "notes_on_the_results": {"notes": ["The longitudinal e is largest in size along (x, y, z) = (0.00, −0.87, 0.50), at −0.10 C/m². Of that, +0.13 comes from the electrons with the atoms held, and −0.23 from the atoms' shifts, to which the vibration at 346 cm⁻¹ (59% S and 40% Sc, by kinetic energy) gives −0.16.", "A plate's most nearly longitudinal thickness vibration has a coupling k² of up to 0.1%, with the plate's normal along (x, y, z) = (0.00, −0.86, 0.51). Along it, the static permittivity with the cell held is 14.4, and the stiffness against stretching is 117 GPa. A shear thickness vibration's k² is up to 0.3%, with the normal along (x, y, z) = (0.00, 1.00, 0.05). Its motion is along (x, y, z) = (0.00, 0.02, 1.00), with an e of 0.10 C/m² in size and a stiffness at zero field of 24.1 GPa. The static permittivity along that normal is 14.6.", "In a film that its substrate holds in the plane, the transverse coefficient e₃₁,f, which is the charge on its faces for a stretch in the plane, is up to 0.13 C/m² in size, with the film's normal along (x, y, z) = (0.00, −0.89, 0.46). With that normal, e₃₁,f is +0.13 C/m² for a stretch along (x, y, z) = (0.00, 0.46, 0.89), against +0.08 for one across that. Of the +0.13, −0.16 comes from the electrons with the atoms held, and +0.29 from the atoms' shifts, to which the vibration at 222 cm⁻¹ (75% S and 18% Sc, by kinetic energy) gives +0.33. The harvesting figure e₃₁,f²/ε is up to 0.13 GPa, with the normal along (x, y, z) = (0.00, −0.89, 0.46), where the film's relative permittivity is 14.5.", "In size, the largest longitudinal d is 1.8 pC/N, along (x, y, z) = (0.00, −0.84, 0.54). The largest voltage coefficient g of a plate with electrodes on its faces, which is d over the free crystal's permittivity, both along its normal, is 13.7 mV m/N, along (x, y, z) = (0.00, −0.83, 0.55). The largest shear coefficient of any cut is 4.1 pC/N in size, with the field along a, and the shear in a plane that contains the field. The hydrostatic coefficient, which is the polarisation that an equal pressure on all sides gives, is 0.0 pC/N in size. For a field along the polar axis, in whichever sense gives the larger result, the least of the three principal strain coefficients is 0.0 pC/N. That is no further from zero than its error of 0.8 pC/N, so its sign isn't settled."]}, "run_times": {"this_property": ["r²SCAN DFPT Γ-point phonons, permittivity and Born charges with their ground state (14 atoms, 4×4×4 k-mesh, further k-points of its own for the field's response): 87 s on 16 vCPUs (Intel Xeon).", "r²SCAN single point with Berry-phase polarisation, 5 runs (14 atoms, 5×5×5 k-mesh): 42 to 73 s each on 4 vCPUs (Intel Xeon), summing to 5.2 min.", "Together these used 44 vCPU-minutes."]}}